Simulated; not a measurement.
{"formula": "CuInS2", "space_group": "R3m", "property": "effective masses", "method": {"name": "r²SCAN without spin–orbit coupling or phonons, as the bare bands' conductivity masses, averaged over each edge's carriers at 300 K", "program": "The DFT code and BoltzTraP2 26.3.1"}, "notes": ["A carrier's mass is the harmonic mean over directions.", "The distance to the next band is the least at one k-point, among the states within 0.1 eV of the edge.", "Spin–orbit coupling on its heavy atoms can change the masses markedly.", "Spin–orbit coupling splits a degenerate valence top, and can make the holes' density-of-states mass lighter.", "Coordinates of k are in the reciprocal axes of the conventional cell.", "The remaining notes are on the crystal's structure and ground state.", "r²SCAN puts Cu's and Ag's filled d levels too high, so such a compound's gap is typically 0.6 to 1.1 eV too narrow, and can close."], "caution": "Some of these results are doubtful; see the notes after them.", "structure": {"cell": {"a": 3.846, "c": 18.364}, "sites": [["Cu", "3a", 0, 0, 0], ["In", "3a", 0, 0, 0.1404], ["S", "3a", 0, 0, 0.3767], ["S", "3a", 0, 0, 0.8758]], "relaxed_in": "r²SCAN", "starting_structure": "a calculated one from the Alexandria database"}, "values": {"electron_mass_mₑ": 0.12, "electron_masses_by_direction_mₑ": {"in the ab plane": 0.1, "along c": 0.17}, "electron_density_of_states_mass_mₑ": 0.11, "effective_density_of_conduction_states_at_300_K_per_cm3": 9.6e+17, "conduction_bottom_at": "Γ", "distance_to_the_next_conduction_band_eV": 1.99, "hole_mass_mₑ": 0.97, "hole_masses_by_direction_mₑ": {"in the ab plane": 0.68, "along c": 6.6}, "hole_density_of_states_mass_mₑ": 3.2, "effective_density_of_valence_states_at_300_K_per_cm3": 1.4e+20, "valence_top_at": "zone-boundary point k = (0, 0, 1.5)", "distance_to_the_next_valence_band_eV": 0.0}, "measured": ["Measured on CuInS2 (I-42d): electron mass 0.16 m_e.", "Measured on CuInS2 (roquesite, I-42d): hole mass 1.3 m_e (Hall effect)."], "ground_state": {"method": "r²SCAN", "program": "dft", "energy_above_hull_meV_per_atom": 70, "magnetic_order": "none"}, "notes_on_the_results": {"notes": ["Two bands meet at the valence top, to within 5 meV.", "The gap of these bands, 0.42 eV, is well under HSE06's with spin–orbit coupling, 1.07, so a light band's mass is probably too light.", "The remaining notes are on the crystal's structure and ground state.", "The crystal lies 70 meV per atom above another structure of this formula, a measured one (COD 9009929) in space group I-42d."], "on_the_method": {"known_error": "These bands' gap is far from HSE06's, which our tests don't cover, and a light band's mass can then be off by a factor of two or more."}}, "run_times": {"this_property": ["r²SCAN single point with band energies, 5 runs (4 atoms, 256 k-points): from 8 s (bands at 253 k-points) to 11 s (bands at 320 k-points) on 4 vCPUs (AMD EPYC), summing to 47 s.", "BoltzTraP2, band interpolation and Boltzmann transport (4 atoms, 4 bands, 544 irreducible k-points): 10 s on 4 vCPUs (AMD EPYC).", "Together these used 3.8 vCPU-minutes."]}}